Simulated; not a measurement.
{"formula": "Co2Si", "space_group": "Pbcm", "property": "Bader charges", "method": {"name": "r²SCAN, with Bader's analysis of the density", "program": "our DFT code", "known_error": "In our tests on over 100 crystals, our DFT code's and VASP's mean charges of an element differed by 0.01 e in the median, and by about 0.3 e at most, in perchlorates, where our DFT code's match a calculation with all the electrons."}, "notes": ["A Bader charge is not an oxidation state: in a salt it's usually smaller, and in an alloy it also counts how the atoms share the space.", "Our own script averages the atoms' charges, and gives any maximum of the density on a bond between two like atoms of a non-metal or metalloid to those atoms.", "Electrons between the atoms, as in an electride, count as an atom's unless the density has a maximum there.", "The remaining notes are on the crystal's structure and ground state.", "r²SCAN puts the magnetic metals Cr, Fe and Co too low in energy beside many of their compounds, so one that has been made can seem unstable, most of all where that element is among its competing phases.", "r²SCAN can give a metal moments that are too large, or that the real one lacks, and can choose the wrong order."], "caution": "The crystal's structure or ground state is in some doubt; see the notes after the results.", "structure": {"cell": {"a": 4.224, "b": 6.617, "c": 4.674}, "sites": [["Co", "4c", 0.1842, 0.25, 0], ["Co", "4d", 0.3343, 0.6003, 0.25], ["Si", "4d", 0.1878, 0.9401, 0.25]], "relaxed_in": "r²SCAN", "starting_structure": "a calculated one from the Alexandria database"}, "values": {"mean_charges_e": {"Co": -0.15, "Si": 0.3}, "mean_basin_volumes_Å3": {"Co": 10.9, "Si": 10.9}}, "ground_state": {"method": "r²SCAN", "program": "our DFT code", "energy_above_hull_meV_per_atom": 73, "magnetic_order": "antiferromagnetic"}, "notes_on_the_results": {"notes": ["The remaining notes are on the crystal's structure and ground state.", "The crystal's relaxation began in space group P6_3/mmc with 6 atoms in the primitive cell, and didn't keep that symmetry.", "Another structure of this formula, a measured one (COD 9009209) in space group Pnma, lies 69 meV per atom below the crystal.", "Against the structure on which the magnetic orders were first compared, the lowest one's relaxation strains the crystal by up to 5.3% and shifts atoms by up to 0.36 Å."]}, "run_times": {"this_property": ["Our DFT code, r²SCAN single point with Bader charges (24 atoms, 480 k-points, spin-polarised): 1.7 min on 16 vCPUs (AMD EPYC)."]}}